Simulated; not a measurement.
{"formula": "AgFe2Cl6", "space_group": "C2", "property": "electric field gradients and quadrupole couplings", "method": {"name": "r²SCAN+U+rVV10 (U = 2.5 eV on Fe)", "program": "dft", "known_error": "In our tests on 74 crystals, none a known magnet or with a U, 83 quadrupole couplings lay typically 10% from the measured ones, but small ones can be far off, and in four salts with nearly degenerate d orbitals Fe's Mössbauer splittings were mostly 1.6 to 3 times too large."}, "notes": ["The gradients are for atoms at rest. Vzz is the tensor's principal value of largest size. A coupling is the size of eQVzz/h, for the isotope's tabulated quadrupole moment Q (Stone, IAEA, INDC(NDS)-0833, 2021). A site's number counts its element's sites in the structure's order.", "The gradients are those of the magnetic state, whose order, uneven filling of the orbitals or slight distortion can give a site a gradient or an asymmetry that the structure's symmetry forbids. Where it makes a site's atoms differ, the largest is given. An NQR line leaves out the hyperfine field of that order, which would split it.", "The remaining notes are on the crystal's structure and ground state.", "In our tests on five chlorides and bromides, the gap in r²SCAN with a U was up to 1.5 eV too narrow.", "r²SCAN+U+rVV10 can choose the wrong magnetic order, or give one to a crystal that really has none.", "With a U, an order of the d orbitals can distort a crystal far more than it really does."], "caution": "Some of these results are doubtful; see the notes after them.", "values": {"sites": {"Ag1": {"Vzz_1e21_V_per_m2": 5.56, "asymmetry": 0.02}, "Ag2": {"Vzz_1e21_V_per_m2": -5.11, "asymmetry": 0.11}, "Fe1": {"Vzz_1e21_V_per_m2": -2.53, "asymmetry": 0.57}, "Fe2": {"Vzz_1e21_V_per_m2": 14.2, "asymmetry": 0.32}, "Cl1": {"Vzz_1e21_V_per_m2": 8.46, "asymmetry": 0.88, "Vzz_axis": "at 13° to its shortest bond (to Fe)", "isotope": "35Cl", "quadrupole_coupling_size_MHz": 16.7, "highest_NQR_line_MHz": 9.38}, "Cl2": {"Vzz_1e21_V_per_m2": 9.33, "asymmetry": 0.59, "Vzz_axis": "at 17° to its shortest bond (to Fe)", "isotope": "35Cl", "quadrupole_coupling_size_MHz": 18.4, "highest_NQR_line_MHz": 9.73}, "Cl3": {"Vzz_1e21_V_per_m2": 10.0, "asymmetry": 0.54, "Vzz_axis": "towards a neighbouring Fe", "isotope": "35Cl", "quadrupole_coupling_size_MHz": 19.7, "highest_NQR_line_MHz": 10.3}, "Cl4": {"Vzz_1e21_V_per_m2": 10.2, "asymmetry": 0.47, "Vzz_axis": "at 13° to its shortest bond (to Fe)", "isotope": "35Cl", "quadrupole_coupling_size_MHz": 20.2, "highest_NQR_line_MHz": 10.5}, "Cl5": {"Vzz_1e21_V_per_m2": 10.0, "asymmetry": 0.92, "Vzz_axis": "at 22° to its shortest bond (to Fe)", "isotope": "35Cl", "quadrupole_coupling_size_MHz": 19.8, "highest_NQR_line_MHz": 11.2}, "Cl6": {"Vzz_1e21_V_per_m2": 8.95, "asymmetry": 0.92, "Vzz_axis": "at 22° to its shortest bond (to Fe)", "isotope": "35Cl", "quadrupole_coupling_size_MHz": 17.7, "highest_NQR_line_MHz": 10.0}}}, "structure": {"cell": {"a": 12.6, "b": 11.299, "c": 6.466, "beta": 101.04}, "sites": [["Ag", "2a", 0, 0, 0], ["Ag", "2b", 0, 0.2089, 0.5], ["Fe", "4c", 0.1932, 0.5227, 0.5431], ["Fe", "4c", 0.2039, 0.7031, 0.0371], ["Cl", "4c", 0.1133, 0.1898, 0.88], ["Cl", "4c", 0.1202, 0.8503, 0.8424], ["Cl", "4c", 0.1289, 0.023, 0.3899], ["Cl", "4c", 0.1296, 0.3669, 0.3615], ["Cl", "4c", 0.1326, 0.6844, 0.3548], ["Cl", "4c", 0.1341, 0.5258, 0.8502]], "relaxed_in": "r²SCAN+U+rVV10 (U = 2.5 eV on Fe)", "starting_structure": "a calculated one from the Open Quantum Materials Database"}, "ground_state": {"method": "r²SCAN+U+rVV10", "program": "dft", "energy_above_hull_meV_per_atom": 69, "magnetic_order": "ferrimagnetic", "kind_of_order_is_decided_in_this_method": false}, "notes_on_the_results": {"notes": ["By Löwdin's projections, Cl3's p orbital along the axis of Vzz holds 1.74 electrons, and the two across it 1.89 each on average; Cl4's p orbital along the axis of Vzz holds 1.73 electrons, and the two across it 1.89 each on average; Cl5's p orbital along the axis of Vzz holds 1.75 electrons, and the two across it 1.89 each on average. These counts move charge from anions to cations, so they compare only between sites with like neighbours, and to about 0.03 electron. In our tests an imbalance of under 0.2 electron followed the gradient poorly.", "Where the asymmetry is near 1, Vzz's sign and axis say little.", "The remaining notes are on the crystal's structure and ground state.", "The crystal's relaxation began in space group C2/c with 18 atoms in the primitive cell, and didn't keep that symmetry.", "The magnetic order is undecided, since the lowest states are too close to rank with confidence.", "The gap depends on the order: in r²SCAN+U+rVV10 and on the same k-points, another state, with opposed spins and no net moment, has a gap that is 0.08 eV wider.", "The electrons with a U may settle in several states, and this is the lowest that a search found in this cell."]}, "run_times": {"this_property": ["r²SCAN+U+rVV10 single point with electric field gradients (18 atoms, 90 k-points, spin-polarised): 72 s on 16 vCPUs (AMD EPYC).", "r²SCAN+U+rVV10 single point (18 atoms, 90 k-points, spin-polarised): 3.9 min on 16 vCPUs (Intel Xeon).", "Together these used 82 vCPU-minutes."]}}